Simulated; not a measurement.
{"formula": "VMn2Co5", "space_group": "I4/mmm", "property": "magnetocrystalline anisotropy and orbital moments", "method": {"name": "r²SCAN with spin–orbit coupling, in the projected form, by second variation, summed by tetrahedra, without the spins' canting", "program": "dft", "known_error": "On 20 ferromagnetic metals in our tests, given their measured structures and orders, it had the measured easy direction for 16 and the anisotropy constant within a factor of two for 10, but another order can reverse its sign. r²SCAN has no unique form for spins that can tilt. On 60 random magnets with small cells, in the DFT code but with smearing, older PAW data and coarser k-meshes, the spin–orbit part in its multicollinear form, which we trust less, differed from the projected form's by a median of 21%, and had the other sign for 6."}, "notes": ["These values belong to the calculated collinear order, which may well not be the real one, and another order would have others.", "The anisotropy is for 0 K, and includes the dipolar energy. We haven't tested the orbital moments against measurements.", "An element's sites are numbered as they come in the structure.", "The remaining notes are on the crystal's structure and ground state.", "r²SCAN puts the magnetic metals Cr, Fe and Co too low in energy beside many of their compounds, so one that has been made can seem unstable, most of all where that element is among its competing phases.", "r²SCAN can give a metal moments that are too large, or that the real one lacks, and can choose the wrong order."], "structure": {"cell": {"a": 4.049, "c": 11.524}, "sites": [["V", "2a", 0, 0, 0], ["Mn", "4e", 0, 0, 0.2508], ["Co", "2b", 0, 0, 0.5], ["Co", "8g", 0, 0.5, 0.1192]], "relaxed_in": "r²SCAN", "starting_structure": "a calculated one from the Alexandria database"}, "values": {"anisotropy_constant_MJ_per_m3": -0.37, "anisotropy_energy_meV_per_magnetic_atom": -0.031, "easy_plane_at_right_angles_to": "c", "direction_is_clear_of_the_k_point_error": true, "field_that_turns_it_out_of_the_plane_T": 0.49, "spin_magnetisation_T": 1.87, "orbital_moments_μB": {"spins along c": {"V": -0.014, "Mn": 0.011, "Co1": 0.085, "Co2": 0.058}, "spins along a": {"V": -0.013, "Mn": 0.015, "Co1": 0.085, "Co2": 0.057}}}, "ground_state": {"method": "r²SCAN", "program": "dft", "energy_above_hull_meV_per_atom": 39, "magnetic_order": "ferrimagnetic"}, "notes_on_the_results": {"notes": ["Spin–orbit coupling is added to the collinear state by second variation. In r²SCAN the spin moments within atomic spheres are V −0.34, Mn 3.47, Co1 2.22, Co2 1.75 μB. The magnetic atoms are taken to be those of Mn, Co1 and Co2.", "The spins lie in the plane at right angles to c. Along c they cost 0.0309 meV per magnetic atom more, so K = −0.367 MJ/m³, to within about 0.011 from the k-points and how they are summed.", "In meV per magnetic atom, the energy along a less that along c is made of −0.0221 from spin–orbit coupling in second variation with smearing, +0.0011 from removing the smearing and −0.0099 from the dipolar fields between the atoms (without a sample's shape). Half the change in each element's spin–orbit energy is V +0.0039, Mn −0.0125, Co −0.0132. That splits what two elements cause together equally between them, and would add up to the first part if second order were exact.", "Orbital moments are means over a site's atoms, projected on orthogonalised (Löwdin) atomic orbitals, in second variation, and positive where parallel to the atom's spin.", "As a magnet it has no easy axis, and so no magnetic hardness.", "The dipolar part is summed over the spin density of the run without spin–orbit coupling. It leaves out each atom's field on itself, taking an atom to be all the points that lie nearest to it. With touching spheres as the atoms, it would be −0.0098 meV per magnetic atom, in place of −0.0099.", "In its projected form, r²SCAN sees the spin density only along the direction that is being tested, so a tilt of the spins away from that direction has no exchange field. Symmetry lets the spins cant when they lie along some of these directions. The projected form leaves out the energy of that canting, which can exceed the whole anisotropy, and reverse its sign.", "The finest k-mesh has 4,096 points. The directions' energies are summed on it by tetrahedra, which have no smearing but converge more slowly with the k-mesh. The density, the spin and orbital moments and the elements' shares have a Gaussian smearing of 0.1 eV. The PAW data and the cutoff, of 561 eV, are the defaults of the DFT code."]}, "run_times": {"this_property": ["r²SCAN single point (8 atoms, 512 k-points, spin-polarised): 30 s on 4 vCPUs (Intel Xeon).", "NumPy and SciPy, dipolar sum over the spin density: 5 s on 4 vCPUs (Intel Xeon).", "r²SCAN single point with force-theorem magnetic anisotropy, continued from the converged state, 2 runs (8 atoms, 512 k-points, spin-polarised): 1.9 min and 5.6 min (4,096-point k-mesh for the non-self-consistent bands) on 4 vCPUs (Intel Xeon).", "Together these used 32 vCPU-minutes."]}}